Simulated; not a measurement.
{"material": "GaAs/Ge₀.₉₆₈₇₅Sn₀.₀₃₁₂₅ on GaAs(110)", "family": "junctions between semiconductors of different families", "design": {"substrate": "GaAs", "face": "110", "first": "GaAs", "second": "Ge0.96875Sn0.03125"}, "junction": "GaAs/Ge₀.₉₆₈₇₅Sn₀.₀₃₁₂₅ on GaAs(110)", "substrate": "GaAs", "face": "110", "method": "VASP. Each layer is strained to the substrate's lattice and relaxed in r²SCAN+rVV10. Its band edges are HSE06's, plus the shift that spin–orbit coupling gives the valence edge in r²SCAN. A superlattice of the two, relaxed in r²SCAN, lines them up. An alloy's conduction edge is the centre of its lowest unfolded valley. Its valence edge comes from the centre of its cell's three top levels, split again by the standard three-band formula, with its parents' calculated splitting under this strain and the cell's own strength of spin–orbit coupling.", "check_against_measurements": {"summary": "Against 14 measured junctions between families, the barrier for holes missed by 0.38 eV on average and by up to 0.75. Ten have germanium or its tin alloy as one side, six of them from one laboratory, and all ten steps came out too large in size. Only two join a III–V to a II–VI, and both came out about 0.2 eV too small. The other two, with silicon and copper chloride, came out 0.6 eV too small, and silicon-rich layers were left out of these rules after that was seen. Ten were measured on (001), where the offset depends on the interface's make-up, and all were calculated on (110). Barriers for electrons missed by 0.34 on average, their changes were no better than predicting none, and the gaps weren't scored.", "properties": {"barrier for holes": {"bar": "missed, with values 0.38 eV off on average against a bar of 0.34, though its error in a change is 0.17 where predicting no change has 0.49", "least_change_taken_as_resolved": "0.65 eV"}}, "failed": {"barrier for electrons": "an error in a change of 0.34 eV, against a bar of 0.17 and 0.33 for predicting no change"}}, "limits": "The atoms are at rest and the interfaces abrupt. Each layer is taken as coherent and uniform, whether or not it could be grown so. This method's gaps are mostly too small, by up to about 0.3 eV in cubic III–V compounds, 0.5 in cubic II–VI ones and 0.9 in ZnO, so it can close a narrow gap that is really open. Real interfaces between families mix and dope each other, which is left out. Against the centre of the top levels in cells of 256 atoms, in r²SCAN without spin–orbit coupling, an alloy's valence edge was mostly within 0.04 eV, but up to 0.12 too low in alloys of very unlike anions, whose highest, partly localised level lay up to 0.18 above it. The small cell also mixes the valleys, so the conduction edge can lie 0.3 eV above the cell's lowest level, and is then uncertain by about 0.1.", "definition": "A barrier is the step in energy that a carrier meets in passing from the first layer into the second, as the mean of the superlattice's two interfaces. For electrons it is the second layer's conduction edge less the first's, and for holes the first layer's valence edge less the second's.", "barriers_eV": {"HSE06": {"electrons": -0.075, "holes": -0.661}, "HSE06 with spin–orbit coupling": {"electrons": -0.075, "holes": -0.65}}, "alignment_as_calculated": "of type I, with both carriers in the second layer, though its smaller barrier is near enough to zero for the method's error to change the type", "first_layer": {"material": "GaAs", "cell": "four atoms", "unstrained_a_by_Vegards_law_A": 5.651, "mean_strain_in_plane_percent": 0.0, "strain_along_growth_axis_percent": -0.0, "mean_tensile_stress_in_plane_GPa": -0.0, "mean_bond_lengths_A": {"Ga–As": 2.447}, "band_gap_eV": {"HSE06": 1.412, "HSE06 with spin–orbit coupling": 1.304}, "HSE06_valleys_above_conduction_edge_eV": {"Γ": [-0.0], "L": [0.35, 0.35, 0.35, 0.35], "Δ": [0.62, 0.62, 0.62], "X": [0.65, 0.65, 0.65]}, "r2SCAN_splitting_of_top_two_valence_bands_eV": 0.0, "structure_before_relaxing": {"cell_A": [[3.996, 0.0, 0.0], [0.0, 5.651, 0.0], [0.0, 0.0, 3.996]], "symbols": ["Ga", "As", "Ga", "As"], "positions_A": [[0.0, 0.0, 0.999], [0.0, 1.413, 2.997], [1.998, 2.826, 2.997], [1.998, 4.238, 0.999]]}, "structure_after_relaxing": {"cell_A": [[3.996, 0.0, 0.0], [0.0, 5.651, 0.0], [0.0, 0.0, 3.996]], "symbols": ["Ga", "As", "Ga", "As"], "positions_A": [[0.0, 0.0, 0.999], [0.0, 1.413, 2.997], [1.998, 2.826, 2.997], [1.998, 4.238, 0.999]]}}, "second_layer": {"material": "Ge0.96875Sn0.03125", "cell": "one special quasirandom structure of 32 atoms", "unstrained_a_by_Vegards_law_A": 5.678, "mean_strain_in_plane_percent": -0.48, "strain_along_growth_axis_percent": 0.33, "mean_tensile_stress_in_plane_GPa": -0.9, "mean_bond_lengths_A": {"Ge–Ge": 2.446, "Ge–Sn": 2.568}, "band_gap_eV": {"HSE06": 0.676, "HSE06 with spin–orbit coupling": 0.579}, "HSE06_valleys_above_conduction_edge_eV": {"L": [0.09, 0.09, 0.0, 0.0], "Γ": [0.05], "Δ": [0.32, 0.32, 0.27], "X": [0.48, 0.48, 0.4]}, "splitting_of_top_two_valence_bands_from_its_parents_under_this_strain_eV": 0.04, "small_cells_own_highest_level_above_the_valence_edge_eV": 0.0, "structure_before_relaxing": {"cell_A": [[7.992, 0.0, 0.0], [0.0, 11.302, 0.0], [0.0, 0.0, 8.053]], "symbols": ["Ge", "Ge", "Ge", "Ge", "Ge", "Ge", "Ge", "Ge", "Ge", "Ge", "Ge", "Ge", "Ge", "Ge", "Ge", "Ge", "Ge", "Ge", "Ge", "Ge", "Ge", "Ge", "Ge", "Ge", "Ge", "Ge", "Ge", "Ge", "Ge", "Sn", "Ge", "Ge"], "positions_A": [[0.0, 0.0, 1.007], [0.0, 1.413, 3.02], [1.998, 2.826, 3.02], [1.998, 4.238, 1.007], [0.0, 0.0, 5.033], [0.0, 1.413, 7.046], [1.998, 2.826, 7.046], [1.998, 4.238, 5.033], [0.0, 5.651, 1.007], [0.0, 7.064, 3.02], [1.998, 8.476, 3.02], [1.998, 9.889, 1.007], [0.0, 5.651, 5.033], [0.0, 7.064, 7.046], [1.998, 8.476, 7.046], [1.998, 9.889, 5.033], [3.996, 0.0, 1.007], [3.996, 1.413, 3.02], [5.994, 2.826, 3.02], [5.994, 4.238, 1.007], [3.996, 0.0, 5.033], [3.996, 1.413, 7.046], [5.994, 2.826, 7.046], [5.994, 4.238, 5.033], [3.996, 5.651, 1.007], [3.996, 7.064, 3.02], [5.994, 8.476, 3.02], [5.994, 9.889, 1.007], [3.996, 5.651, 5.033], [3.996, 7.064, 7.046], [5.994, 8.476, 7.046], [5.994, 9.889, 5.033]]}, "structure_after_relaxing": {"cell_A": [[7.992, 0.0, 0.0], [0.0, 11.302, 0.0], [0.0, 0.0, 8.057]], "symbols": ["Ge", "Ge", "Ge", "Ge", "Ge", "Ge", "Ge", "Ge", "Ge", "Ge", "Ge", "Ge", "Ge", "Ge", "Ge", "Ge", "Ge", "Ge", "Ge", "Ge", "Ge", "Ge", "Ge", "Ge", "Ge", "Ge", "Ge", "Ge", "Ge", "Sn", "Ge", "Ge"], "positions_A": [[-0.0, 0.027, 1.023], [0.0, 1.409, 3.021], [1.981, 2.805, 3.021], [1.982, 4.212, 1.023], [0.0, 0.026, 5.019], [0.0, 1.411, 7.049], [1.998, 2.828, 7.049], [1.982, 4.212, 5.019], [0.0, 5.657, 1.008], [-0.0, 7.061, 3.021], [1.997, 8.477, 3.021], [1.982, 9.91, 1.022], [-0.0, 5.657, 5.035], [-0.0, 7.07, 7.049], [1.914, 8.557, 7.049], [1.982, 9.91, 5.02], [3.996, 0.004, 1.007], [3.996, 1.409, 3.021], [6.011, 2.805, 3.021], [6.01, 4.212, 1.023], [3.996, 0.004, 5.035], [3.996, 1.41, 7.049], [5.994, 2.828, 7.049], [6.01, 4.212, 5.019], [3.996, 5.577, 1.093], [3.996, 7.053, 3.021], [5.995, 8.477, 3.021], [6.01, 9.91, 1.022], [3.996, 5.577, 4.949], [3.996, 7.058, 7.049], [6.078, 8.557, 7.049], [6.01, 9.91, 5.02]]}}, "superlattice_before_relaxing": {"cell_A": [[7.992, 0.0, 0.0], [0.0, 11.302, 0.0], [0.0, 0.0, 32.096]], "symbols": ["Ga", "As", "Ga", "As", "Ga", "As", "Ga", "As", "Ga", "As", "Ga", "As", "Ga", "As", "Ga", "As", "Ga", "As", "Ga", "As", "Ga", "As", "Ga", "As", "Ga", "As", "Ga", "As", "Ga", "As", "Ga", "As", "Ga", "As", "Ga", "As", "Ga", "As", "Ga", "As", "Ga", "As", "Ga", "As", "Ga", "As", "Ga", "As", "Ga", "As", "Ga", "As", "Ga", "As", "Ga", "As", "Ga", "As", "Ga", "As", "Ga", "As", "Ga", "As", "Ge", "Ge", "Ge", "Ge", "Ge", "Ge", "Ge", "Ge", "Ge", "Ge", "Ge", "Ge", "Ge", "Ge", "Ge", "Ge", "Ge", "Ge", "Ge", "Ge", "Ge", "Ge", "Ge", "Ge", "Ge", "Ge", "Ge", "Ge", "Ge", "Sn", "Ge", "Ge", "Ge", "Ge", "Ge", "Ge", "Ge", "Ge", "Ge", "Ge", "Ge", "Ge", "Ge", "Ge", "Ge", "Ge", "Ge", "Ge", "Ge", "Ge", "Ge", "Ge", "Ge", "Ge", "Ge", "Ge", "Ge", "Ge", "Ge", "Ge", "Ge", "Sn", "Ge", "Ge"], "positions_A": [[0.0, 0.0, 0.999], [0.0, 1.413, 2.997], [1.998, 2.826, 2.997], [1.998, 4.238, 0.999], [0.0, 0.0, 4.995], [0.0, 1.413, 6.993], [1.998, 2.826, 6.993], [1.998, 4.238, 4.995], [0.0, 0.0, 8.991], [0.0, 1.413, 10.989], [1.998, 2.826, 10.989], [1.998, 4.238, 8.991], [0.0, 0.0, 12.987], [0.0, 1.413, 14.984], [1.998, 2.826, 14.984], [1.998, 4.238, 12.987], [0.0, 5.651, 0.999], [0.0, 7.064, 2.997], [1.998, 8.476, 2.997], [1.998, 9.889, 0.999], [0.0, 5.651, 4.995], [0.0, 7.064, 6.993], [1.998, 8.476, 6.993], [1.998, 9.889, 4.995], [0.0, 5.651, 8.991], [0.0, 7.064, 10.989], [1.998, 8.476, 10.989], [1.998, 9.889, 8.991], [0.0, 5.651, 12.987], [0.0, 7.064, 14.984], [1.998, 8.476, 14.984], [1.998, 9.889, 12.987], [3.996, 0.0, 0.999], [3.996, 1.413, 2.997], [5.994, 2.826, 2.997], [5.994, 4.238, 0.999], [3.996, 0.0, 4.995], [3.996, 1.413, 6.993], [5.994, 2.826, 6.993], [5.994, 4.238, 4.995], [3.996, 0.0, 8.991], [3.996, 1.413, 10.989], [5.994, 2.826, 10.989], [5.994, 4.238, 8.991], [3.996, 0.0, 12.987], [3.996, 1.413, 14.984], [5.994, 2.826, 14.984], [5.994, 4.238, 12.987], [3.996, 5.651, 0.999], [3.996, 7.064, 2.997], [5.994, 8.476, 2.997], [5.994, 9.889, 0.999], [3.996, 5.651, 4.995], [3.996, 7.064, 6.993], [5.994, 8.476, 6.993], [5.994, 9.889, 4.995], [3.996, 5.651, 8.991], [3.996, 7.064, 10.989], [5.994, 8.476, 10.989], [5.994, 9.889, 8.991], [3.996, 5.651, 12.987], [3.996, 7.064, 14.984], [5.994, 8.476, 14.984], [5.994, 9.889, 12.987], [-0.0, 0.027, 17.007], [-0.0, 1.409, 19.005], [1.981, 2.805, 19.005], [1.982, 4.212, 17.007], [-0.0, 0.026, 21.003], [-0.0, 1.411, 23.033], [1.998, 2.828, 23.033], [1.982, 4.212, 21.003], [-0.0, 5.657, 16.991], [-0.0, 7.061, 19.005], [1.997, 8.477, 19.005], [1.982, 9.91, 17.006], [-0.0, 5.657, 21.018], [-0.0, 7.07, 23.033], [1.914, 8.557, 23.033], [1.982, 9.91, 21.003], [3.996, 0.004, 16.991], [3.996, 1.409, 19.005], [6.011, 2.805, 19.005], [6.01, 4.212, 17.007], [3.996, 0.004, 21.019], [3.996, 1.41, 23.033], [5.994, 2.828, 23.033], [6.01, 4.212, 21.003], [3.996, 5.577, 17.077], [3.996, 7.053, 19.005], [5.995, 8.477, 19.005], [6.01, 9.91, 17.006], [3.996, 5.577, 20.933], [3.996, 7.058, 23.033], [6.078, 8.557, 23.033], [6.01, 9.91, 21.003], [-0.0, 0.027, 25.063], [-0.0, 1.409, 27.061], [1.981, 2.805, 27.061], [1.982, 4.212, 25.063], [-0.0, 0.026, 29.059], [-0.0, 1.411, 31.089], [1.998, 2.828, 31.089], [1.982, 4.212, 29.059], [-0.0, 5.657, 25.048], [-0.0, 7.061, 27.061], [1.997, 8.477, 27.061], [1.982, 9.91, 25.062], [-0.0, 5.657, 29.075], [-0.0, 7.07, 31.089], [1.914, 8.557, 31.089], [1.982, 9.91, 29.06], [3.996, 0.004, 25.047], [3.996, 1.409, 27.061], [6.011, 2.805, 27.061], [6.01, 4.212, 25.063], [3.996, 0.004, 29.075], [3.996, 1.41, 31.089], [5.994, 2.828, 31.089], [6.01, 4.212, 29.059], [3.996, 5.577, 25.133], [3.996, 7.053, 27.061], [5.995, 8.477, 27.061], [6.01, 9.91, 25.062], [3.996, 5.577, 28.989], [3.996, 7.058, 31.089], [6.078, 8.557, 31.089], [6.01, 9.91, 29.06]]}, "superlattice_after_relaxing": {"cell_A": [[7.992, 0.0, 0.0], [0.0, 11.302, 0.0], [0.0, 0.0, 32.096]], "symbols": ["Ga", "As", "Ga", "As", "Ga", "As", "Ga", "As", "Ga", "As", "Ga", "As", "Ga", "As", "Ga", "As", "Ga", "As", "Ga", "As", "Ga", "As", "Ga", "As", "Ga", "As", "Ga", "As", "Ga", "As", "Ga", "As", "Ga", "As", "Ga", "As", "Ga", "As", "Ga", "As", "Ga", "As", "Ga", "As", "Ga", "As", "Ga", "As", "Ga", "As", "Ga", "As", "Ga", "As", "Ga", "As", "Ga", "As", "Ga", "As", "Ga", "As", "Ga", "As", "Ge", "Ge", "Ge", "Ge", "Ge", "Ge", "Ge", "Ge", "Ge", "Ge", "Ge", "Ge", "Ge", "Ge", "Ge", "Ge", "Ge", "Ge", "Ge", "Ge", "Ge", "Ge", "Ge", "Ge", "Ge", "Ge", "Ge", "Ge", "Ge", "Sn", "Ge", "Ge", "Ge", "Ge", "Ge", "Ge", "Ge", "Ge", "Ge", "Ge", "Ge", "Ge", "Ge", "Ge", "Ge", "Ge", "Ge", "Ge", "Ge", "Ge", "Ge", "Ge", "Ge", "Ge", "Ge", "Ge", "Ge", "Ge", "Ge", "Ge", "Ge", "Sn", "Ge", "Ge"], "positions_A": [[-0.0, 0.018, 0.984], [-0.0, 1.326, 3.044], [1.99, 2.727, 3.019], [1.978, 4.163, 1.032], [-0.0, -0.089, 5.022], [-0.0, 1.336, 7.01], [1.997, 2.75, 6.996], [2.0, 4.167, 5.0], [-0.0, -0.074, 9.006], [-0.0, 1.335, 11.006], [1.997, 2.747, 10.989], [1.998, 4.161, 8.993], [0.0, -0.089, 12.999], [0.0, 1.366, 14.978], [1.998, 2.8, 15.025], [1.998, 4.15, 12.984], [0.0, 5.63, 0.963], [0.0, 6.979, 3.007], [1.996, 8.39, 2.993], [1.981, 9.879, 1.027], [0.0, 5.578, 5.009], [-0.0, 6.989, 7.007], [1.998, 8.402, 6.998], [2.0, 9.807, 4.994], [-0.0, 5.575, 9.005], [0.0, 6.986, 11.006], [1.998, 8.4, 10.99], [1.997, 9.815, 8.994], [-0.0, 5.56, 13.0], [0.0, 7.02, 14.979], [2.001, 8.448, 15.024], [1.998, 9.804, 12.986], [3.996, -0.01, 0.959], [3.996, 1.328, 3.013], [6.001, 2.727, 3.019], [6.014, 4.163, 1.032], [3.996, -0.08, 5.008], [3.996, 1.337, 7.004], [5.995, 2.75, 6.996], [5.992, 4.167, 5.0], [3.996, -0.074, 9.003], [3.996, 1.335, 11.006], [5.994, 2.747, 10.989], [5.994, 4.161, 8.993], [3.996, -0.088, 13.002], [3.996, 1.366, 14.985], [5.994, 2.8, 15.025], [5.994, 4.15, 12.984], [3.996, 5.546, 1.086], [3.996, 6.978, 3.054], [5.995, 8.39, 2.993], [6.011, 9.879, 1.027], [3.996, 5.581, 5.044], [3.996, 6.993, 7.03], [5.994, 8.402, 6.998], [5.992, 9.807, 4.994], [3.996, 5.574, 9.013], [3.996, 6.988, 11.005], [5.994, 8.4, 10.99], [5.995, 9.815, 8.994], [3.996, 5.56, 12.991], [3.996, 7.018, 14.958], [5.99, 8.448, 15.024], [5.994, 9.804, 12.986], [0.0, 0.006, 17.021], [0.0, 1.493, 18.962], [1.987, 2.901, 18.991], [1.999, 4.269, 16.967], [-0.0, 0.116, 20.978], [-0.0, 1.493, 23.014], [1.999, 2.908, 23.031], [1.98, 4.286, 20.999], [0.0, 5.678, 17.035], [0.0, 7.151, 19.001], [1.997, 8.566, 19.017], [2.001, 9.906, 16.972], [-0.0, 5.733, 21.005], [-0.0, 7.148, 23.018], [1.914, 8.635, 23.03], [1.98, 9.995, 21.008], [3.996, 0.019, 17.039], [3.996, 1.5, 18.999], [6.005, 2.901, 18.991], [5.993, 4.269, 16.967], [3.996, 0.086, 21.009], [3.996, 1.49, 23.022], [5.993, 2.908, 23.031], [6.012, 4.286, 20.999], [3.996, 5.682, 17.002], [3.996, 7.151, 18.955], [5.995, 8.566, 19.017], [5.991, 9.906, 16.972], [3.996, 5.647, 20.877], [3.996, 7.131, 22.989], [6.078, 8.635, 23.03], [6.012, 9.995, 21.008], [-0.0, 0.104, 25.042], [-0.0, 1.488, 27.037], [1.981, 2.886, 27.059], [1.982, 4.293, 25.059], [0.0, 0.117, 29.038], [0.0, 1.441, 31.099], [1.998, 2.853, 31.042], [1.98, 4.305, 29.055], [0.0, 5.737, 25.031], [0.0, 7.14, 27.041], [1.996, 8.556, 27.06], [1.983, 9.987, 25.06], [-0.0, 5.752, 29.057], [0.0, 7.101, 31.107], [1.917, 8.582, 31.047], [1.981, 9.999, 29.056], [3.996, 0.082, 25.033], [3.996, 1.49, 27.042], [6.011, 2.886, 27.059], [6.01, 4.293, 25.059], [3.996, 0.092, 29.054], [3.996, 1.44, 31.096], [5.994, 2.853, 31.042], [6.011, 4.305, 29.055], [3.996, 5.66, 25.104], [3.996, 7.133, 27.038], [5.996, 8.556, 27.06], [6.009, 9.987, 25.06], [3.996, 5.668, 28.974], [3.996, 7.077, 31.128], [6.075, 8.582, 31.047], [6.011, 9.999, 29.056]]}, "run_times": ["r²SCAN+rVV10 relaxation of a strained layer in VASP, 2 runs (4 to 32 atoms): 31 to 2,249 s each on 16 vCPUs (AMD EPYC).", "r²SCAN and HSE06 levels of a strained layer in VASP, 2 runs (4 to 32 atoms): 118 to 3,306 s each on 16 vCPUs (AMD EPYC).", "r²SCAN levels of a strained layer, without and with spin–orbit coupling, in VASP, 2 runs (4 to 32 atoms): 30 to 1,308 s each on 16 vCPUs (AMD EPYC).", "r²SCAN relaxation of the superlattice in VASP (128 atoms): 1,203 s on 60 vCPUs (Intel Xeon)."]}